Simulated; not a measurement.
{"formula": "V2O5", "space_group": "P2_1/c", "property": "one free layer's structure and bands, and the energy to peel it off the crystal", "method": {"name": "r²SCAN+rVV10, with HSE06 for the gap that is marked so", "program": "dft", "known_error": "In our tests its exfoliation energies lay within the wide scatter of measurements for three crystals and 35% under the one measurement for a fourth, the gaps of 11 monolayers were on average a fifth narrower than tunnelling spectra give on a substrate (which itself narrows them), and the ionisation energies of three dichalcogenides were within 0.15 eV of the usual values on a substrate, so that with the narrow gaps their affinities came out 0.4 to 0.6 eV too large, while wide-gap BN's ionisation energy was 1.5 eV too small. Those tests were all without HSE06."}, "notes": ["Energies are for each Å² that the layer has in the crystal.", "The layer's values leave out spin–orbit coupling.", "The shortest contact between the crystal's layers is O–O.", "The layer was relaxed with about 14 Å of vacuum between its images, keeping its symmetry, and wasn't tested for distortions or unstable vibrations. Its cell is converged to about 0.3% by its stress, with any steps made between relaxations in fixed cells.", "The space group and the ground state are the bulk crystal's, as are the sizes of the errors in the later notes, though their warnings about the method hold for the layer too.", "The remaining notes are on the crystal's structure and ground state.", "In our tests on thirteen oxides of pentavalent V, the gap in r²SCAN was from 13% narrower than the measured one to 30% wider, and more often wider."], "caution": "Some of these results are doubtful; see the notes after them.", "values": {"exfoliation_energy_meV_per_Å2": 22.9, "exfoliation_energy_meV_per_atom": 87, "layer_band_gap_eV": 2.79, "layer_gap_is_direct": true, "layer_valence_top_at": "Γ", "layer_conduction_bottom_at": "Γ", "layer_band_gap_hse06_eV": 4.0, "layer_ionisation_energy_eV": 9.17, "layer_electron_affinity_eV": 6.38, "layer_magnetic_order": "none", "layer_thickness_between_outermost_nuclei_Å": 3.81, "layer_strain_when_freed_percent": {"least": -3.9, "greatest": 0.7}, "layer_spacing_in_the_crystal_Å": 3.67, "shortest_contact_between_layers_Å": 2.89}, "structure": {"free_layer": {"layer_group_in_its_standard_setting": "p2_1/b11", "cell": {"a": 5.156, "b": 10.016, "gamma": 90.0}, "columns": ["element", "x", "y", "height_Å"], "atoms": [["V", 0.0847, 0.1633, -0.503], ["V", 0.4153, 0.6633, -0.503], ["V", 0.5847, 0.3367, 0.503], ["V", 0.9153, 0.8367, 0.503], ["O", 0.2216, 0.1587, -1.905], ["O", 0.2784, 0.6587, -1.905], ["O", 0.6974, 0.7647, -0.652], ["O", 0.8026, 0.2647, -0.652], ["O", 0.0, 0.0, 0.0], ["O", 0.5, 0.5, 0.0], ["O", 0.1974, 0.7353, 0.652], ["O", 0.3026, 0.2353, 0.652], ["O", 0.7217, 0.3413, 1.905], ["O", 0.7783, 0.8413, 1.905]], "relaxed_in": "r²SCAN+rVV10"}, "bulk_crystal": {"cell": {"a": 5.078, "b": 5.363, "c": 7.907, "beta": 114.57}, "sites": [["V", "4e", 0.2901, 0.0352, 0.219], ["O", "2a", 0, 0, 0], ["O", "4e", 0.1864, 0.5587, 0.8712], ["O", "4e", 0.4305, 0.1573, 0.7801]], "relaxed_in": "r²SCAN+rVV10", "starting_structure": "a calculated one from the Alexandria database"}}, "ground_state": {"method": "r²SCAN+rVV10", "program": "dft", "energy_above_hull_meV_per_atom": 63, "magnetic_order": "none"}, "notes_on_the_results": {"notes": ["The layer changes its shape when it's freed, with atoms moving by up to 0.9 Å.", "Where the edges lie is less sure than the gap, since other valleys may come close.", "In HSE06, by the DFT code, at the same positions and without spin–orbit coupling, the layer's gap is 4.00 eV, direct or nearly so. The crystal's gap in HSE06 is 3.59 eV.", "The remaining notes are on the crystal's structure and ground state.", "The crystal lies 63 meV per atom above another structure of this formula, one from our own calculations in space group P4/n.", "Another structure of this formula, a measured one (COD 2020756) in space group Pmmn, lies 49 meV per atom below the crystal."]}, "run_times": {"this_property": ["r²SCAN+rVV10 single point, 7 runs (14 atoms): from 7 s to 16 s (both of those: 120 k-points) on 4 vCPUs (AMD EPYC), summing to 87 s.", "r²SCAN+rVV10 single point (14 atoms, 120 k-points): 5 s on 16 vCPUs (AMD EPYC).", "r²SCAN+rVV10 relaxation in a fixed cell, 7 runs (14 atoms, 15 k-points, cell with vacuum): from 7 s (3 steps) to 15 s (8 steps) on 16 vCPUs (AMD EPYC), summing to 76 s.", "r²SCAN+rVV10 single point with band energies, 2 runs (14 atoms, 15 k-points, cell with vacuum): 8 s (bands at 10 k-points) and 13 s (bands at 34 k-points) on 16 vCPUs (AMD EPYC).", "HSE06 single point with band energies (14 atoms, 8 k-points, bands at 1 k-point, cell with vacuum): 17 s on 32 vCPUs (AMD EPYC).", "HSE06 single point with band energies (14 atoms, 54 k-points, bands at 3 k-points): 17 s on 16 vCPUs (AMD EPYC).", "Together these used 47 vCPU-minutes."]}}